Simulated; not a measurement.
{"formula": "Hf2Fe2Ge2C", "space_group": "C2/m", "property": "magnetic ground state among collinear orders", "method": {"name": "r²SCAN", "program": "dft", "known_error": "On metals of V to Ni other than oxides and halides in our tests, it told rightly whether a magnet has a net moment or is an antiferromagnet in 82 of 96, made strong magnets' net moments 14% too large on average, and gave moments to 13 of 22 that have no magnetic order. Its competing phases and elements may have used any of our builds. Put on one zero, their energies agreed within 0.13 meV per atom in nine of ten, but about one magnetic run in fifty ended in another state."}, "notes": ["The moments are spins alone, and a site's is that within a sphere whose radius is about 0.4 of its atom's shortest bond.", "The values with spin–orbit coupling rest on a further run, with no atom moved and the spins started along c. All the others leave it out.", "r²SCAN puts the magnetic metals Cr, Fe and Co too low in energy beside many of their compounds, so one that has been made can seem unstable, most of all where that element is among its competing phases.", "Plain r²SCAN's moments in the antiferromagnetic metals that we tested were about right where the measured ones are large, but 1 to 2 μB too high where those are about 2 μB or less. Plain r²SCAN also gives moments, small or large, to many metals that have no magnetic order."], "caution": "Some of these results are doubtful; see the notes after them.", "values": {"magnetic_order": "antiferromagnetic", "kind_of_order_is_decided_in_this_method": true, "net_moment_μB_per_formula_unit": 0.0, "site_moments_μB": {"Fe": [2.25, -2.25]}, "with_spin_orbit": {"sizes_of_spin_moments_μB": {"Fe": 2.26}}, "without_it_on_the_same_k_points": {"sizes_of_spin_moments_μB": {"Fe": 2.26}}, "list_of_orders": [{"order": "the ground state's order (spins opposed in none of the Fe–Fe pairs at 2.50 Å, all at 3.74 Å and none at 5.37 Å)", "energy_meV_per_magnetic_atom": -31}, {"order": "spins opposed in none of the Fe–Fe pairs at 2.50 Å, all at 3.74 Å and all at 5.37 Å", "energy_meV_per_magnetic_atom": -2.8}, {"order": "parallel spins", "energy_meV_per_magnetic_atom": 0}, {"order": "spins opposed in none of the Fe–Fe pairs at 2.50 Å, none at 3.74 Å and all at 5.37 Å", "energy_meV_per_magnetic_atom": 55}, {"order": "spins opposed in all of the Fe–Fe pairs at 2.50 Å, all at 3.74 Å and all at 5.37 Å", "energy_meV_per_magnetic_atom": 225}]}, "structure": {"cell": {"a": 10.242, "b": 3.561, "c": 6.592, "beta": 122.92}, "sites": [["Hf", "4i", 0.4408, 0, 0.724], ["Fe", "4i", 0.2057, 0, 0.0826], ["Ge", "4i", 0.1437, 0, 0.6548], ["C", "2a", 0, 0, 0]], "relaxed_in": "r²SCAN", "starting_structure": "a calculated one from the Alexandria database"}, "ground_state": {"method": "r²SCAN", "program": "dft", "energy_above_hull_meV_per_atom": 129}, "notes_on_the_results": {"notes": ["By their coarse meshes of k-points, the list's energies can be several meV off.", "Spins are parallel out to 3.56 Å, and opposed in all of the Fe–Fe pairs at 3.74 Å and in all at 5.16 Å. The spins form alternating (101) layers, 1.9 Å apart.", "This is the lowest state found from 32 collinear starts. The list's distances and energies, per Fe, are from rougher runs with fewer k-points, on one structure close to the final one. With the two compared states relaxed and with the full k-points, this state lies 7.4 meV per Fe below parallel spins. The list leaves out further states, from +89 up."]}}